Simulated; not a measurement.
{"formula": "HfNiAl", "space_group": "P-62m", "property": "surface energy and work function", "of": {"face": "(1 1 -2 1)", "terminations": ["NiAl, with Hf at 0.44 Å beneath it as cut", "2 Ni, with 2 Hf at 0.22 Å beneath it as cut"]}, "method": {"name": "r²SCAN on a slab", "program": "dft", "known_error": "In our r²SCAN tests, work functions were 0.2 eV too low on average and up to 0.7 (37 faces of 16 crystals), and five elements' mean surface energies within 21% of measurement; compounds' are untested."}, "notes": ["The slab has no spin, so any moment that Ni would take up at the face is left out.", "The surface stress is rough: in our test on one face of a metal, it went from 0.8 to 1.9 N/m with the mesh and the thickness.", "The slab's two sides differ, so its energy and stress are their means, and any pair of numbers is in the order of the terminations.", "The slab is bare and stoichiometric. A learned potential (PET-OMat) chose its cut and starting positions, from which r²SCAN relaxed it, with its middle held. A reconstruction may have been missed, and no other thickness was tried.", "The values leave out spin–orbit coupling."], "values": {"mean_surface_energy_J_per_m2": 2.09, "work_function_eV": [4.49, 4.17], "mean_tensile_surface_stress_averaged_over_directions_N_per_m": 1.8, "outer_atoms_move_out_from_slab_middle_A": [{"Ni": -0.18, "Al": -0.06}, {"Ni": -0.18}]}, "structure": {"cell": {"a": 6.837, "c": 3.43}, "sites": [["Hf", "3f", 0.4084, 0, 0], ["Ni", "1a", 0, 0, 0], ["Ni", "2d", "1/3", "2/3", 0.5], ["Al", "3g", 0.7504, 0, 0.5]], "relaxed_in": "r²SCAN", "starting_structure": "a calculated one from the Materials Project", "slab": {"atoms": 45, "thickness_A": 12.1, "surface_cell": {"a": 7.65, "b": 7.65, "gamma": 101.4}}}, "ground_state": {"method": "r²SCAN", "program": "dft", "energy_above_hull_meV_per_atom": 0, "magnetic_order": "none"}, "notes_on_the_results": {"notes": ["The cut breaks 15.7 Hf–Al (2.90 to 2.98 Å), 12.2 Hf–Hf (3.43 to 3.59 Å), 12.2 Hf–Ni (2.69 to 2.79 Å), 8.7 Ni–Al (2.42 to 2.61 Å) and 3.5 Al–Al (2.96 Å) bonds per nm², for the two new faces together."]}, "run_times": {"this_property": ["The learned potential PET-OMat, first guess at the structure, which DFT may not use (9 atoms): 13 s on 4 vCPUs (AMD EPYC).", "The learned potential PET-OMat, screening and relaxations of candidate slabs, 3 runs (at most 112 atoms): from 23 s (1 face) to 4.8 min (10 faces) on 16 vCPUs (AMD EPYC), summing to 7.1 min.", "r²SCAN relaxation in a fixed cell, 3 runs (cell with vacuum): from 27 s (27 atoms, 36 k-points, 5 steps) to 1.8 min (45 atoms, 25 k-points, 7 steps) on 16 vCPUs (AMD EPYC), summing to 3.0 min.", "r²SCAN single point, 3 runs (cell with vacuum): from 22 s (27 atoms, 64 k-points) to 90 s (45 atoms, 64 k-points) on 16 vCPUs (AMD EPYC), summing to 2.9 min.", "r²SCAN single point, 3 runs (9 atoms): from 26 s (1,216 k-points) to 2.2 min (1,728 k-points) on 4 vCPUs (AMD EPYC), summing to 4.3 min.", "Together these used 3.8 vCPU-hours.", "These runs were for 3 cuts of its faces together."]}}